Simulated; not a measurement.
{"formula": "CaOsO4", "space_group": "Cmcm", "property": "band gap", "method": {"name": "HSE06, without phonons or spin–orbit coupling, but for the values that name the coupling", "program": "dft", "known_error": "In our tests HSE06 closed several narrow gaps, of up to 0.3 eV, and an optical one of 0.75 eV. A zero can also be false where the real crystal has a lower symmetry."}, "notes": ["The calculation keeps the crystal's symmetry, so it could miss a gap that needs orbitals or charges to order, or atoms to pair."], "structure": {"cell": {"a": 3.759, "b": 15.236, "c": 5.436}, "sites": [["Ca", "4c", 0, 0.3043, 0.25], ["Os", "4c", 0, 0.085, 0.25], ["O", "4a", 0, 0, 0], ["O", "4c", 0, 0.5863, 0.25], ["O", "8f", 0, 0.1749, 0.0098]], "relaxed_in": "r²SCAN", "starting_structure": "a guess, made by putting other elements into another crystal's structure, and relaxing or resizing it with learned potentials"}, "values": {"band_gap_eV": 0.0, "band_gap_with_spin_orbit_eV": 0.0}, "ground_state": {"method": "r²SCAN", "program": "dft", "energy_above_hull_meV_per_atom": 0, "band_gap_eV": 0.0, "band_gap_with_spin_orbit_eV": 0.0, "magnetic_order": "none"}, "notes_on_the_results": {"notes": ["When HSE06 is made self-consistent with spin–orbit coupling, there is still no gap.", "The remaining notes are on the crystal's structure and ground state.", "The crystal's relaxation began in space group P2_1/c with 24 atoms in the primitive cell, and ended within 0.03 Å of the higher symmetry of space group Cmcm."]}, "run_times": {"this_property": ["HSE06 single point with band energies (12 atoms, 96 k-points, bands at 10 k-points): 57 s on 16 vCPUs (AMD EPYC).", "HSE06 single point (12 atoms, 96 k-points): 20 s on 16 vCPUs (Intel Xeon).", "r²SCAN+SOC single point with band energies (12 atoms, 162 k-points, with a search for the band edges over many further k-points): 21 s on 16 vCPUs (Intel Xeon).", "HSE06+SOC single point with band energies (12 atoms, 96 k-points, bands at 3 k-points): 5.2 min on 16 vCPUs (Intel Xeon).", "Together these used 1.8 vCPU-hours."]}}